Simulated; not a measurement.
{"formula": "ScPdSb", "space_group": "P6_3mc", "property": "electric field gradients and quadrupole couplings", "method": {"name": "r²SCAN", "program": "our DFT code", "known_error": "In our tests on 74 crystals, 83 quadrupole couplings of various elements lay typically 10% from the measured ones, and within 25% four times in five, though small ones can be far off."}, "notes": ["The gradients are for atoms at rest. Vzz is the tensor's principal value of largest size. A coupling is the size of eQVzz/h, for the isotope's tabulated quadrupole moment Q (Stone, IAEA, INDC(NDS)-0833, 2021).", "Spin–orbit coupling is left out, which can move the gradients at and beside Sb. In our tests it moved some heavy elements' by next to nothing, and Bi's in Bi₂Se₃ by over half.", "The gradient at Pd is what is left of large parts that cancel. In our repeats of gradients over 0.3 × 10²¹ V/m² that passed our other checks, our DFT code's and VASP's sizes differed by over a quarter at 3 of 36 sites of Pd and 12 of 55 of Pt."], "caution": "Some of these results are doubtful; see the notes after them.", "structure": {"cell": {"a": 4.446, "c": 7.155}, "sites": [["Sc", "2a", 0, 0, 0], ["Pd", "2b", "1/3", "2/3", 0.1515], ["Sb", "2b", "1/3", "2/3", 0.7708]], "relaxed_in": "r²SCAN", "starting_structure": "a calculated one from the Alexandria database"}, "values": {"sites": {"Sc": {"Vzz_1e21_V_per_m2": 1.04, "asymmetry": 0.0, "isotope": "45Sc", "quadrupole_coupling_size_MHz": 5.52, "highest_NQR_line_MHz": 1.18}, "Pd": {"Vzz_1e21_V_per_m2": -1.64, "asymmetry": 0.0, "isotope": "105Pd", "quadrupole_coupling_size_MHz": 26.1, "highest_NQR_line_MHz": 7.84}, "Sb": {"Vzz_1e21_V_per_m2": 6.42, "asymmetry": 0.0, "Vzz_axis": "along c (towards a neighbouring Pd)", "isotope": "121Sb", "quadrupole_coupling_size_MHz": 84.3, "highest_NQR_line_MHz": 25.3}}}, "ground_state": {"method": "r²SCAN", "program": "our DFT code", "energy_above_hull_meV_per_atom": 94, "magnetic_order": "none"}, "notes_on_the_results": {"notes": ["By Löwdin's projections, Sb's p orbital along the axis of Vzz holds 1.26 electrons, and the two across it 1.34 each on average. These counts move charge from anions to cations, so they compare only between sites with like neighbours, and to about 0.03 electron. In our tests an imbalance of under 0.2 electron followed the gradient poorly.", "At Sc and Pd, a coarser mesh of k-points may change the gradient by up to a quarter, or by 0.04 × 10²¹ V/m² where it is small.", "The remaining notes are on the crystal's structure and ground state.", "The crystal lies 94 meV per atom above another structure of this formula, one from the Materials Project in space group F-43m."]}, "run_times": {"this_property": ["Our DFT code, r²SCAN single point with electric field gradients, 2 runs (6 atoms): 15 s (1,764 k-points) and 29 s (3,888 k-points) on 4 vCPUs (AMD EPYC).", "Our DFT code, r²SCAN single point (6 atoms, 847 k-points): 25 s on 4 vCPUs (Intel Xeon).", "Together these used 4.6 vCPU-minutes."]}}